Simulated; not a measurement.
{"formula": "ErPt", "space_group": "Pnma", "property": "orbital make-up of the electronic states", "method": {"name": "r²SCAN, with Löwdin's projections of the states", "program": "our DFT code", "known_error": "In our tests on 61 crystals, our DFT code and VASP agreed within 0.05 eV on a centre and 1 point on a share nine times in ten, but another choice of orbitals often changes a share by 10 to 60% of itself, and typically moves a centre by 0.1 eV, or by 0.3 for an early metal's d and 0.7 for a metal's p."}, "notes": ["Our DFT code projects the states on free atoms' orbitals, made orthogonal by Löwdin's method, and our own script averages over energy, so counts and shares are approximate.", "A shell's centre is the mean energy of the middle 80% of its filled states, over all its element's atoms, and its marks are the means around their 10% and 90% points. Its count includes its share of the bonds, so a formally empty shell has one too.", "Energies are from the Fermi level, and states are counted down to −12 eV, or −17 for Er 5d. A shell may have gaps between its marks, so its centre is a mean and needn't be a level. Weight in a distant band can pull a mark far out, and the centre too.", "Densities of states are of both spins, and are converged to about 5%, except beside narrow peaks and in dips. Those at the Fermi level are averaged over about 0.1 eV, so beside a steep edge they take in its tail.", "The rest of the states lies in shells that aren't named, such as most elements' outer s, or in no orbital, as between the atoms. Most metals' empty p shells aren't projected on, so their neighbours' counts and shares take in part of that weight.", "The d shell of Er is wide enough to take in part of the neighbours' states, so its weight in the filled states and at the Fermi level can be too high.", "These states are calculated without spin–orbit coupling, which would split Pt 5d.", "The remaining notes are on the crystal's structure and ground state.", "Er is calculated as trivalent, with its 4f electrons held in the core, so their moment and levels are left out. Its PAW file is pslibrary's, regenerated with an added f projector that was set by agreement with VASP.", "The ground state's values with spin–orbit coupling are our DFT code's without it, plus the changes that VASP finds in r²SCAN, since our DFT code can't add it with our PAW files that hold 4f electrons in the core."], "structure": {"cell": {"a": 6.927, "b": 4.46, "c": 5.488}, "sites": [["Er", "4c", 0.1828, 0.25, 0.142], ["Pt", "4c", 0.0437, 0.25, 0.6567]], "relaxed_in": "r²SCAN", "starting_structure": "a calculated one from the Materials Project"}, "values": {"filled_shells": {"Er 5d": {"electrons_per_atom": 2.0, "centre_eV": -2.92, "lower_mark_eV": -5.2, "upper_mark_eV": -0.4}, "Pt 5d": {"electrons_per_atom": 9.0, "centre_eV": -3.53, "lower_mark_eV": -4.8, "upper_mark_eV": -2.3}}, "states_at_the_fermi_level_per_eV_per_atom": 0.52, "mean_states_per_eV_per_atom_in_ranges_from_the_fermi_level": {"−1.5 to 0 eV": 0.33, "−0.3 to 0 eV": 0.48, "0 to 0.3 eV": 0.54, "0 to 1.5 eV": 0.64}, "shares_at_the_fermi_level_percent": {"Er 5d": 62, "Pt 5d": 11, "the rest": 27}, "states_at_the_fermi_level_per_eV_per_atom_of_its_element": {"Er 5d": 0.64, "Pt 5d": 0.11}}, "ground_state": {"method": "r²SCAN", "program": "our DFT code", "energy_above_hull_meV_per_atom": 0, "magnetic_order_without_4f_moments": "none"}, "notes_on_the_results": {"notes": ["Within 1.5 eV of the Fermi level the density of states, per eV and atom and averaged over about 0.1 eV, is highest (0.86) at +1.05 eV. Within 1.5 eV of the Fermi level it is lowest (0.037) at the lower end of that range."]}, "run_times": {"this_property": ["Our DFT code, r²SCAN single point with density of states (8 atoms, 280 k-points, 1,800-point k-mesh for the density of states): 23 s on 16 vCPUs (AMD EPYC)."]}}